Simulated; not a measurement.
{"formula": "LaMgPdZn2", "space_group": "Imm2", "property": "plasma frequency and Fermi velocity", "method": {"name": "r²SCAN", "program": "The DFT code and BoltzTraP2 26.3.1", "known_error": "In our tests on 28 metals, its plasma frequencies missed the measured ones by 13% in the median and were mostly too high, most of all in the magnets Fe and FeSn, at 1.7 and 2.6 times the measured."}, "notes": ["BoltzTraP2 interpolated the bands from 941 irreducible k-points. The sums over the Fermi surface are at 300 K, without spin–orbit coupling. The plasma frequency is Drude's, unscreened. All electrons are taken to have one mean free path λ, which isn't calculated. Correlations that make electrons heavier are left out."], "structure": {"cell": {"a": 4.046, "b": 4.152, "c": 12.258}, "sites": [["La", "2a", 0, 0, 0], ["Mg", "2b", 0, 0.5, 0.2423], ["Pd", "2a", 0, 0, 0.5977], ["Zn", "2a", 0, 0, 0.3848], ["Zn", "2b", 0, 0.5, 0.7425]], "relaxed_in": "r²SCAN", "starting_structure": "a calculated one from the Alexandria database"}, "values": {"plasma_frequency_eV": 5.22, "rms_fermi_velocity_1e5_m_per_s": 6.07, "resistivity_times_mean_free_path_1e-16_ohm_m2": 11.3, "lowest_plasma_frequency_eV": 4.9, "highest_plasma_frequency_eV": 5.45, "resistivity_times_mean_free_path_along_best_axis_1e-16_ohm_m2": 10.1, "resistivity_times_mean_free_path_along_worst_axis_1e-16_ohm_m2": 13.3}, "ground_state": {"method": "r²SCAN", "program": "dft", "energy_above_hull_meV_per_atom": 39, "magnetic_order": "none"}, "notes_on_the_results": {"notes": ["The plasma frequency is 5.45 eV along b, 5.30 along a and 4.90 along c, with a root mean square of 5.22. On their own k-mesh, these sums have 0.58 states per eV and atom at the Fermi level.", "The resistivity times λ is 10.1 × 10⁻¹⁶ Ω m² along b, 10.9 along a and 13.3 along c, with a harmonic mean of 11.3."]}, "run_times": {"this_property": ["r²SCAN single point with band energies, 4 runs (5 atoms, 480 k-points): from 16 s (bands at 143 k-points) to 32 s (bands at 320 k-points) on 4 vCPUs (AMD EPYC), summing to 94 s.", "r²SCAN single point with band energies (5 atoms, 480 k-points, bands at 941 k-points): 15 s on 16 vCPUs (AMD EPYC).", "BoltzTraP2, band interpolation and Boltzmann transport, 3 runs (5 atoms, 5 bands): from 8 s (143 irreducible k-points) to 11 s (941 irreducible k-points) on 4 vCPUs (Intel Xeon), summing to 28 s.", "Together these used 12 vCPU-minutes."]}}